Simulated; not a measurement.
{"formula": "La2Pt4AuGa3", "space_group": "P-4m2", "property": "Bader charges", "method": {"name": "r²SCAN, with Bader's analysis of the density", "program": "our DFT code", "known_error": "In our tests on over 100 crystals, our DFT code's and VASP's mean charges of an element differed by 0.01 e in the median, and by about 0.3 e at most, in perchlorates, where our DFT code's match a calculation with all the electrons."}, "notes": ["Sites are numbered by element in the order of the structure's list, and are given only where an element's atoms differ by 0.05 e or more.", "A Bader charge is not an oxidation state: in a salt it's usually smaller, and in an alloy it also counts how the atoms share the space.", "Our own script averages the atoms' charges, and gives any maximum of the density on a bond between two like atoms of a non-metal or metalloid to those atoms.", "Electrons between the atoms, as in an electride, count as an atom's unless the density has a maximum there.", "The values leave out spin–orbit coupling."], "structure": {"cell": {"a": 4.16, "c": 11.42}, "sites": [["La", "2g", 0, 0.5, 0.2552], ["Pt", "1a", 0, 0, 0], ["Pt", "1b", 0.5, 0.5, 0], ["Pt", "2g", 0, 0.5, 0.6578], ["Au", "1c", 0.5, 0.5, 0.5], ["Ga", "1d", 0, 0, 0.5], ["Ga", "2g", 0, 0.5, 0.8749]], "relaxed_in": "r²SCAN", "starting_structure": "a calculated one from the Alexandria database"}, "values": {"mean_charges_e": {"La": 1.68, "Pt": -1.06, "Au": -0.54, "Ga": 0.47}, "charges_of_unlike_sites_e": {"Pt1": -0.91, "Pt2": -0.91, "Pt3": -1.21, "Ga1": 0.43, "Ga2": 0.49}, "mean_basin_volumes_Å3": {"La": 20.8, "Pt": 23.1, "Au": 21.7, "Ga": 14.0}}, "ground_state": {"method": "r²SCAN", "program": "our DFT code", "energy_above_hull_meV_per_atom": 27, "magnetic_order": "none"}, "run_times": {"this_property": ["Our DFT code, r²SCAN single point with Bader charges (10 atoms, 432 k-points): 49 s on 4 vCPUs (Intel Xeon)."]}}